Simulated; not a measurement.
{"formula": "Cu2ZrSe2S", "space_group": "C2/m", "property": "elastic stiffness", "method": {"name": "r²SCAN, from the stresses under strains of about 1% with the atoms relaxed, at 0 K", "program": "dft", "known_error": "In our tests of r²SCAN on semiconductors and insulators without moments, the bulk modulus was typically 6% from the measured one (167 crystals), and the shear modulus 4%, mostly too high (57)."}, "notes": ["The constants are the independent ones, in Voigt's notation, with x along a and y in the plane of a and b.", "The first three moduli are a polycrystal's, as Hill's means of Reuss's and Voigt's bounds, and they give the sound speeds and the Debye temperature. The hydrostatic bulk modulus is a single crystal's, in the limit of zero pressure. The minimum conductivity is Cahill's estimate of what vibrations alone would carry in the same solid fully disordered, at high temperature, and isn't the crystal's.", "An elastically stable crystal can still have unstable vibrations.", "The remaining notes are on the crystal's structure and ground state.", "r²SCAN puts Cu's and Ag's filled d levels too high, so such a compound's gap is typically 0.6 to 1.1 eV too narrow, and can close."], "values": {"bulk_modulus_GPa": 54.7, "shear_modulus_GPa": 23.9, "young_modulus_GPa": 62.6, "poisson_ratio": 0.31, "elastically_stable": true, "elastic_constants_GPa": {"C11": 111, "C12": 39.1, "C13": 39.0, "C22": 119, "C23": 37.5, "C33": 69.5, "C44": 17.5, "C55": 28.1, "C66": 19.5, "C15": 16.0, "C25": 9.9, "C35": 11.2, "C46": 2.2}, "density_g_per_cm3": 5.5, "hydrostatic_bulk_modulus_GPa": 50.3, "bulk_modulus_bounds_GPa": [50.3, 59.0], "shear_modulus_bounds_GPa": [22.5, 25.3], "universal_anisotropy_index": 0.79, "bulk_over_shear_modulus": 2.29, "young_moduli_along_x_y_z_GPa": [82.8, 95.1, 49.6], "linear_compressibilities_along_x_y_z_per_TPa": [5.03, 4.07, 10.8], "longitudinal_sound_speed_km_per_s": 3.97, "transverse_sound_speed_km_per_s": 2.08, "mean_sound_speed_km_per_s": 2.33, "debye_temperature_K": 253, "minimum_lattice_thermal_conductivity_W_per_m_K": 0.6}, "structure": {"cell": {"a": 18.924, "b": 3.849, "c": 6.81, "beta": 96.5}, "sites": [["Cu", "4i", 0.0419, 0, 0.1677], ["Cu", "4i", 0.2906, 0, 0.5628], ["Zr", "4i", 0.3558, 0, 0.9564], ["Se", "4i", 0.2459, 0, 0.2183], ["Se", "4i", 0.4182, 0, 0.6383], ["S", "4i", 0.083, 0, 0.8566]], "relaxed_in": "r²SCAN", "starting_structure": "a calculated one from the Open Quantum Materials Database"}, "ground_state": {"method": "r²SCAN", "program": "dft", "energy_above_hull_meV_per_atom": 0, "magnetic_order": "none"}, "run_times": {"this_property": ["r²SCAN relaxation in a fixed cell for the elastic constants, 9 runs (12 atoms, 225 k-points): from 25 s (3 steps) to 72 s (5 steps) on 16 vCPUs (AMD EPYC), summing to 6.3 min.", "r²SCAN single point for the elastic constants (12 atoms, 225 k-points): 10 s on 16 vCPUs (AMD EPYC).", "Together these used 1.7 vCPU-hours."]}}